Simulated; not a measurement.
{"formula": "RuAs", "space_group": "Pnma", "property": "electric field gradients and quadrupole couplings", "method": {"name": "r²SCAN", "program": "dft", "known_error": "In our tests on 74 crystals, none a known magnet or with a U, 83 quadrupole couplings lay typically 10% from the measured ones, but small ones can be far off, and in four salts with nearly degenerate d orbitals Fe's Mössbauer splittings were mostly 1.6 to 3 times too large."}, "notes": ["The gradients are for atoms at rest. Vzz is the tensor's principal value of largest size. A coupling is the size of eQVzz/h, for the isotope's tabulated quadrupole moment Q (Stone, IAEA, INDC(NDS)-0833, 2021).", "The gradients are those of the magnetic state, whose order, uneven filling of the orbitals or slight distortion can give a site a gradient or an asymmetry that the structure's symmetry forbids. Where it makes a site's atoms differ, the largest is given. An NQR line leaves out the hyperfine field of that order, which would split it.", "The remaining notes are on the crystal's structure and ground state.", "r²SCAN can give a metal moments that are too large, or that the real one lacks, and can choose the wrong order."], "caution": "Some of these results are doubtful; see the notes after them.", "values": {"sites": {"Ru": {"Vzz_1e21_V_per_m2": 6.59, "asymmetry": 0.69, "isotope": "101Ru", "quadrupole_coupling_size_MHz": 73.3, "highest_NQR_line_MHz": 20.4}, "As": {"Vzz_1e21_V_per_m2": -11.0, "asymmetry": 0.34, "Vzz_axis": "at 13° to its shortest bond (to Ru)", "isotope": "75As", "quadrupole_coupling_size_MHz": 82.6, "highest_NQR_line_MHz": 42.1}}}, "structure": {"cell": {"a": 5.735, "b": 3.345, "c": 6.346}, "sites": [["Ru", "4c", 0.0028, 0.25, 0.2044], ["As", "4c", 0.3037, 0.25, 0.9304]], "relaxed_in": "r²SCAN", "starting_structure": "a calculated one from the Materials Project"}, "ground_state": {"method": "r²SCAN", "program": "dft", "energy_above_hull_meV_per_atom": 32, "magnetic_order": "antiferromagnetic"}, "notes_on_the_results": {"notes": ["By Löwdin's projections, As's p orbital along the axis of Vzz holds 1.21 electrons, and the two across it 1.09 each on average. These counts move charge from anions to cations, so they compare only between sites with like neighbours, and to about 0.03 electron. In our tests an imbalance of under 0.2 electron followed the gradient poorly.", "At Ru, a coarser mesh of k-points may change the gradient by up to a quarter, or by 0.04 × 10²¹ V/m² where it is small.", "The remaining notes are on the crystal's structure and ground state.", "The ground state leaves out spin–orbit coupling, which is strong on Ru, and can change or remove the moments, and with them the order and any gap."]}, "run_times": {"this_property": ["r²SCAN single point with electric field gradients, 2 runs (8 atoms, spin-polarised): 85 s (1,456 k-points) and 2.7 min (3,060 k-points) on 16 vCPUs (AMD EPYC).", "r²SCAN single point (8 atoms, 756 k-points, spin-polarised): 60 s on 16 vCPUs (AMD EPYC).", "Together these used 81 vCPU-minutes."]}}